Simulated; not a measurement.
{"formula": "CrGeSbO6", "space_group": "P4_2nm", "property": "surface energy and band edges", "of": {"face": "(1 0 1)", "terminations": ["O, with Ge at 0.12 Å, O at 0.24 Å, O at 1.33 Å and SbO at 1.51 Å beneath it as cut", "O, with CrO at 0.18 Å beneath it as cut"]}, "method": {"name": "r²SCAN+U (U = 1 eV on Cr) on a slab, with HSE06 for the band edges that are marked so", "program": "dft"}, "notes": ["The cut breaks 8.8 Cr–O (1.97 to 1.98 Å) and 8.8 Ge–O (1.89 to 1.91 Å) bonds per nm², for the two new faces together.", "The slab's two sides differ, so its energy and stress are their means, and any pair of numbers is in the order of the terminations.", "With a U, the d or f electrons at a face may have several states, and no other was sought.", "The slab is bare and stoichiometric. A learned potential (PET-OMat) chose its cut and starting positions, from which r²SCAN+U relaxed it, with its middle held.", "The values leave out spin–orbit coupling.", "The remaining notes are on the crystal's structure and ground state.", "In our tests on oxides, the gap in r²SCAN with a U missed measured ones by 0.5 eV on average, and was about as often too wide as too narrow.", "r²SCAN+U can choose the wrong magnetic order, or give one to a crystal that really has none."], "caution": "Some of these results are doubtful; see the notes after them.", "values": {"mean_surface_energy_J_per_m2": null, "ionisation_energy_eV": null, "electron_affinity_eV": null}, "structure": {"cell": {"a": 4.536, "c": 8.993}, "sites": [["Cr", "2a", 0, 0, 0], ["Ge", "2a", 0, 0, 0.3327], ["Sb", "2a", 0, 0, 0.6668], ["O", "4c", 0.19, 0.19, 0.1725], ["O", "4c", 0.1914, 0.1914, 0.494], ["O", "4c", 0.2018, 0.2018, 0.8328]], "relaxed_in": "r²SCAN+U (U = 1 eV on Cr)", "starting_structure": "a calculated one from the Materials Project", "slab": {"atoms": 180, "thickness_A": 20.2, "surface_cell": {"a": 9.07, "b": 10.07, "gamma": 90.0}}}, "ground_state": {"method": "r²SCAN+U", "program": "dft", "energy_above_hull_meV_per_atom": 0, "magnetic_order": "antiferromagnetic"}, "notes_on_the_results": {"notes": ["The slab, or the cell that it's set against, may not have kept the crystal's state of spins and orbitals, since the slab has under a quarter of that cell's gap. So its figures are unreliable, and none is given as a value."], "on_the_method": {"known_error": "None applies, since it gives no value."}}, "run_times": {"this_property": ["The learned potential PET-OMat, first guess at the structure, which DFT may not use (36 atoms): 10 s on 4 vCPUs (Intel Xeon).", "The learned potential PET-OMat, screening and relaxations of candidate slabs, 5 runs: from 11 s (at most 96 atoms) to 8.0 min (at most 200 atoms, 8 faces) on 16 vCPUs (AMD EPYC), summing to 15 min.", "r²SCAN+U relaxation in a fixed cell, 3 runs (spin-polarised, cell with vacuum): from 2.1 min (108 atoms, 8 k-points, 4 steps) to 14 min (216 atoms, 6 k-points, 6 steps) on 16 vCPUs (AMD EPYC), summing to 20 min.", "r²SCAN+U relaxation in a fixed cell (180 atoms, 16 k-points, spin-polarised, cell with vacuum, 4 steps): 5.9 min on 32 vCPUs (AMD EPYC).", "r²SCAN+U single point, 8 runs (spin-polarised): from 18 s (36 atoms, 36 k-points) to 13 min (216 atoms, 12 k-points, cell with vacuum) on 16 vCPUs (AMD EPYC), summing to 33 min.", "r²SCAN+U single point, 2 runs (180 atoms, 36 k-points, spin-polarised, cell with vacuum): 7.1 to 7.7 min each on 32 vCPUs (AMD EPYC).", "r²SCAN+U single point, 3 runs (spin-polarised): from 1.8 min (36 atoms, 45 k-points) to 5.2 min (36 atoms, 132 k-points) on 4 vCPUs, summing to 11 min.", "r²SCAN+U single point (36 atoms, 612 k-points, spin-polarised): 2.2 min on 16 vCPUs (AMD EPYC).", "r²SCAN+U single point (108 atoms, 36 k-points, spin-polarised, cell with vacuum): 15 s on one H100 GPU.", "r²SCAN+U single point with band energies, 3 runs (spin-polarised): from 18 s (36 atoms, 45 k-points, bands at 1 k-point) to 29 min (216 atoms, 12 k-points, bands at 17 k-points, cell with vacuum) on 16 vCPUs (AMD EPYC), summing to 36 min.", "HSE06 single point with band energies (36 atoms, 45 k-points, bands at 4 k-points, spin-polarised): 2.0 min on 32 vCPUs (AMD EPYC).", "HSE06 single point, 3 runs (spin-polarised, cell with vacuum): from 4.4 min (72 atoms, 6 k-points) to 21 min (108 atoms, 6 k-points) on 16 vCPUs (AMD EPYC), summing to 44 min.", "r²SCAN+U relaxation in a fixed cell, 2 runs (spin-polarised, cell with vacuum, 5 steps): 71 s (72 atoms, 8 k-points) and 99 s (108 atoms, 4 k-points) on 16 vCPUs.", "r²SCAN+U relaxation in a fixed cell (108 atoms, 16 k-points, spin-polarised, cell with vacuum, 5 steps): 14 s on one H100 GPU.", "Together these used 54 vCPU-hours and 29 s of an H100.", "These runs were for 3 cuts of its faces together."]}}